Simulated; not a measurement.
{"formula": "Cs2CdFe(CN)6", "space_group": "Fm-3m", "property": "large polarons", "method": {"name": "r²SCAN, by Fröhlich's model and Feynman's solution of it, from the band masses, the Born charges and the vibrations at Γ", "program": "dft", "known_error": "In our tests on six simple semiconductors and halides, the electrons' coupling lay within 20% of the value that follows from measurements in five (listed by Devreese, arXiv:cond-mat/0004497) and was half of it in CuCl (whose measured phonon we took from memory), and holes, edges of d or f bands and compounds of Pb, Bi or Po weren't tested."}, "notes": ["Masses are in electron masses, at the polar phonons' energy from each band edge, and α is the Fröhlich coupling. The model leaves out short-range forces, which can trap a carrier whatever its α.", "Here k is in the reciprocal vectors of the cell that is given.", "The remaining notes are on the crystal's structure and ground state.", "The gap in r²SCAN is typically 20 to 30% too narrow, by our tests."], "caution": "Some of these results are doubtful; see the notes after them.", "values": {"electron_frohlich_coupling": null, "electron_polaron_binding_meV": null, "electron_polaron_mass_m_e": null, "hole_frohlich_coupling": null, "hole_polaron_binding_meV": null, "hole_polaron_mass_m_e": null, "mean_longitudinal_polar_phonon_meV": null}, "structure": {"cell": {"a": 10.711}, "sites": [["Cs", "8c", 0.25, 0.25, 0.25], ["Cd", "4a", 0, 0, 0], ["Fe", "4b", 0.5, 0.5, 0.5], ["C", "24e", 0.325, 0, 0], ["N", "24e", 0.216, 0, 0]], "relaxed_in": "r²SCAN", "starting_structure": "a calculated one from the Materials Project"}, "ground_state": {"method": "r²SCAN", "program": "dft", "energy_above_hull_meV_per_atom": 12, "magnetic_order": "none"}, "notes_on_the_results": {"notes": ["A vibration at Γ is imaginary, at 57i cm⁻¹, so the crystal would distort. That vibration's kinetic energy is 78% N and 22% C.", "ε∞ is 2.81. What follows is for the undistorted crystal, and leaves out any vibration that stays imaginary with the long wave's own field. By the others, 1/ε∞ − 1/ε₀, as a mean over directions, is 0.303. The longitudinal polar modes that screen most lie between 6 and 22 meV. One mean stands for them only roughly. Of all this, only ε∞ counts as a value.", "Electrons, at a point near k = (0.44, 0, 0): the conductivity mass is 2.0, and α uses ⟨√m⟩² = 2.2. Summed over the polar modes, α is 15.30, and with a mean phonon of 14 meV the length √(ħ/2mω) is 11.2 Å. The polaron is bound by 384 meV, and its mass is 2600. By direction and band, the masses run from about 1.5 to 4.9 or more, so one mass stands for them only roughly. The polaron's binding and mass are unsure, since so strongly coupled a carrier may well trap itself and hop, which a large polaron's model doesn't describe. At 0.33 Å⁻¹ from this edge the band is still within 0.03 eV of it, where even the heaviest fitted mass would put it 0.09 eV away. So the band is flatter along that way than the model takes it to be, or has another valley there, and these carriers' values are rough. None of these numbers for the electrons counts as a value, since the crystal would distort.", "Holes, at X: the conductivity mass is 3.2, and α uses ⟨√m⟩² = 4.5, over 2 bands. Summed over the polar modes, α is 21.97, and with a mean phonon of 14 meV the length √(ħ/2mω) is 7.8 Å. The polaron is bound by 751 meV, and its mass is 34000. With the band's anisotropy, the coupling is taken to add to the polaron's mass as α = 27.37 would in a round band. The bands' mixing, which is left out, would make the polaron heavier. By direction and band, the masses run from about 1.9 to 180 or more, so one mass stands for them only roughly. The polaron's binding and mass are unsure, since so strongly coupled a carrier may well trap itself and hop, which a large polaron's model doesn't describe. None of these numbers for the holes counts as a value, since the crystal would distort."]}, "run_times": {"this_property": ["r²SCAN DFPT Γ-point phonons, permittivity and Born charges with their ground state (16 atoms, 3×3×3 k-mesh, further k-points of its own for the field's response): 94 s on 4 vCPUs (AMD EPYC 7R32).", "r²SCAN single point with band energies, 2 runs (16 atoms, 3×3×3 k-mesh): 6 s (bands at 50 k-points) and 6 s (bands at 56 k-points) on 16 vCPUs (AMD EPYC).", "r²SCAN single point with band energies (16 atoms, 3×3×3 k-mesh, bands at 1 k-point): 5 s on 4 vCPUs (AMD EPYC).", "Together these used 9.8 vCPU-minutes."]}}